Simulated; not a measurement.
{"formula": "Rb2ScGaBr6", "space_group": "R-3", "property": "electric field gradients and quadrupole couplings", "method": {"name": "r²SCAN+rVV10", "program": "dft", "known_error": "In our tests on 74 crystals, 83 quadrupole couplings of various elements lay typically 10% from the measured ones, and within 25% four times in five, though small ones can be far off."}, "notes": ["The gradients are for atoms at rest. Vzz is the tensor's principal value of largest size. A coupling is the size of eQVzz/h, for the isotope's tabulated quadrupole moment Q (Stone, IAEA, INDC(NDS)-0833, 2021).", "The remaining notes are on the crystal's structure and ground state.", "The gap of a halide in r²SCAN+rVV10 is typically 25 to 35% too narrow, by our tests."], "values": {"sites": {"Rb": {"Vzz_1e21_V_per_m2": 1.65, "asymmetry": 0.0, "isotope": "87Rb", "quadrupole_coupling_size_MHz": 5.32, "highest_NQR_line_MHz": 2.66}, "Sc": {"Vzz_1e21_V_per_m2": 0.28, "asymmetry": 0.0, "isotope": "45Sc", "quadrupole_coupling_size_MHz": 1.49, "highest_NQR_line_MHz": 0.319}, "Ga": {"Vzz_1e21_V_per_m2": 0.73, "asymmetry": 0.0, "isotope": "69Ga", "quadrupole_coupling_size_MHz": 3.03, "highest_NQR_line_MHz": 1.52}, "Br": {"Vzz_1e21_V_per_m2": 14.3, "asymmetry": 0.08, "Vzz_axis": "towards a neighbouring Sc", "isotope": "79Br", "quadrupole_coupling_size_MHz": 106, "highest_NQR_line_MHz": 53.3}}}, "structure": {"cell": {"a": 7.987, "c": 18.179}, "sites": [["Rb", "6c", 0, 0, 0.251], ["Sc", "3a", 0, 0, 0], ["Ga", "3b", 0, 0, 0.5], ["Br", "18f", 0.0297, 0.4442, 0.7496]], "relaxed_in": "r²SCAN+rVV10", "starting_structure": "a calculated one from the Open Quantum Materials Database"}, "ground_state": {"method": "r²SCAN+rVV10", "program": "dft", "energy_above_hull_meV_per_atom": 60, "magnetic_order": "none"}, "notes_on_the_results": {"notes": ["Among the atoms of Br, Vzz lies along 3 different directions.", "By Löwdin's projections, Br's p orbital along the axis of Vzz holds 1.72 electrons, and the two across it 1.90 each on average. These counts move charge from anions to cations, so they compare only between sites with like neighbours, and to about 0.03 electron. In our tests an imbalance of under 0.2 electron followed the gradient poorly."]}, "run_times": {"this_property": ["r²SCAN+rVV10 single point with electric field gradients (10 atoms, 5×5×5 k-mesh): 21 s on 4 vCPUs (Intel Xeon).", "r²SCAN+rVV10 single point (10 atoms, 5×5×5 k-mesh): 35 s on 4 vCPUs (Intel Xeon).", "Together these used 3.7 vCPU-minutes."]}}